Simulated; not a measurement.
{"formula": "Ni2VAl", "space_group": "Fm-3m", "property": "surface energy and work function", "of": {"face": "(1 0 0)", "terminations": ["VAl, with 2 Ni at 1.44 Å beneath it as cut", "2 Ni, with VAl at 1.44 Å beneath it as cut"]}, "method": {"name": "r²SCAN on a slab", "program": "dft", "known_error": "In our r²SCAN tests, work functions were 0.2 eV too low on average and up to 0.7 (37 faces of 16 crystals), and five elements' mean surface energies within 21% of measurement; compounds' are untested."}, "notes": ["The slab has no spin, so any moment that Ni would take up at the face is left out.", "The surface stress is rough: in our test on one face of a metal, it went from 0.8 to 1.9 N/m with the mesh and the thickness.", "The cut breaks 24.2 Ni–Al (2.49 Å), 24.2 Ni–V (2.49 Å), 12.1 Ni–Ni (2.87 Å) and 12.1 V–Al (2.87 Å) bonds per nm², for the two new faces together.", "The slab's two sides differ, so its energy and stress are their means, and any pair of numbers is in the order of the terminations.", "The slab is bare and stoichiometric. A learned potential (PET-OMat) chose its cut and starting positions, from which r²SCAN relaxed it, with its middle held. A reconstruction may have been missed, and no other thickness was tried."], "values": {"mean_surface_energy_J_per_m2": 2.7, "work_function_eV": [4.28, 4.85], "mean_tensile_surface_stress_averaged_over_directions_N_per_m": 3.4, "outer_atoms_move_out_from_slab_middle_A": [{"V": -0.07, "Al": 0.04}, {"Ni": -0.13}]}, "structure": {"cell": {"a": 5.748}, "sites": [["Ni", "8c", 0.25, 0.25, 0.25], ["V", "4a", 0, 0, 0], ["Al", "4b", 0.5, 0.5, 0.5]], "relaxed_in": "r²SCAN", "starting_structure": "a calculated one from the Materials Project", "slab": {"atoms": 20, "thickness_A": 14.4, "surface_cell": {"a": 4.06, "b": 4.06, "gamma": 90.0}}}, "ground_state": {"method": "r²SCAN", "program": "dft", "energy_above_hull_meV_per_atom": 40, "magnetic_order": "none"}, "run_times": {"this_property": ["The learned potential PET-OMat, first guess at the structure, which DFT may not use (4 atoms): 7 s on 4 vCPUs (Intel Xeon).", "The learned potential PET-OMat, screening and relaxations of candidate slabs, 3 runs (at most 112 atoms): from 30 s (1 face) to 51 s (7 faces) on 16 vCPUs, summing to 1.9 min.", "r²SCAN relaxation in a fixed cell, 4 runs (cell with vacuum): from 16 s (20 atoms, 81 k-points, 5 steps) to 59 s (40 atoms, 54 k-points, 5 steps) on 16 vCPUs (AMD EPYC), summing to 2.2 min.", "r²SCAN single point, 5 runs: from 17 s (20 atoms, 196 k-points, cell with vacuum) to 92 s (40 atoms, 112 k-points, cell with vacuum) on 16 vCPUs (AMD EPYC), summing to 3.5 min.", "r²SCAN single point, 3 runs (4 atoms): from 36 s (3,920 k-points) to 67 s (4,480 k-points) on 4 vCPUs (AMD EPYC), summing to 2.4 min.", "Together these used 2.2 vCPU-hours.", "These runs were for 4 cuts of its faces together."]}}